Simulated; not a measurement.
{"formula": "W2Fe3Ir4", "space_group": "C2/m", "property": "Bader charges", "method": {"name": "r²SCAN, with Bader's analysis of the density", "program": "our DFT code", "known_error": "In our tests on over 100 crystals, our DFT code's and VASP's mean charges of an element differed by 0.01 e in the median, and by about 0.3 e at most, in perchlorates, where our DFT code's match a calculation with all the electrons."}, "notes": ["Sites are numbered by element in the order of the structure's list, and are given only where an element's atoms differ by 0.05 e or more.", "A Bader charge is not an oxidation state: in a salt it's usually smaller, and in an alloy it also counts how the atoms share the space.", "Our own script averages the atoms' charges, and gives any maximum of the density on a bond between two like atoms of a non-metal or metalloid to those atoms.", "Electrons between the atoms, as in an electride, count as an atom's unless the density has a maximum there.", "The values leave out spin–orbit coupling.", "The remaining notes are on the crystal's structure and ground state.", "r²SCAN puts the magnetic metals Cr, Fe and Co too low in energy beside many of their compounds, so one that has been made can seem unstable, most of all where that element is among its competing phases.", "r²SCAN can give a metal moments that are too large, or that the real one lacks, and can choose the wrong order."], "values": {"mean_charges_e": {"W": 0.98, "Fe": 0.48, "Ir": -0.85}, "charges_of_unlike_sites_e": {"Fe1": 0.53, "Fe2": 0.46, "Ir1": -0.9, "Ir2": -0.81}, "mean_basin_volumes_Å3": {"W": 13.3, "Fe": 10.2, "Ir": 16.9}}, "structure": {"cell": {"a": 8.526, "b": 3.799, "c": 8.066, "beta": 107.17}, "sites": [["W", "4i", 0.3334, 0, 0.7796], ["Fe", "2a", 0, 0, 0], ["Fe", "4i", 0.3349, 0, 0.4438], ["Ir", "4i", 0.0045, 0, 0.3375], ["Ir", "4i", 0.3354, 0, 0.1117]], "relaxed_in": "r²SCAN", "starting_structure": "a calculated one from the Alexandria database"}, "ground_state": {"method": "r²SCAN", "program": "our DFT code", "energy_above_hull_meV_per_atom": 102, "magnetic_order": "ferromagnetic"}, "run_times": {"this_property": ["Our DFT code, r²SCAN single point with Bader charges (9 atoms, 784 k-points, spin-polarised): 45 s on 16 vCPUs (AMD EPYC)."]}}